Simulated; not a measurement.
{"formula": "Zr6AlSn2", "space_group": "P-62m", "property": "electric field gradients and quadrupole couplings", "method": {"name": "r²SCAN", "program": "dft", "known_error": "In our tests on 74 crystals, 83 quadrupole couplings of various elements lay typically 10% from the measured ones, and within 25% four times in five, though small ones can be far off."}, "notes": ["The gradients are for atoms at rest. Vzz is the tensor's principal value of largest size. A coupling is the size of eQVzz/h, for the isotope's tabulated quadrupole moment Q (Stone, IAEA, INDC(NDS)-0833, 2021). A site's number counts its element's sites in the structure's order.", "Spin–orbit coupling is left out, which can move the gradients at and beside Sn. In our tests it moved some heavy elements' by next to nothing, and Bi's in Bi₂Se₃ by over half."], "caution": "Some of these results are doubtful; see the notes after them.", "structure": {"cell": {"a": 7.76, "c": 3.886}, "sites": [["Zr", "3f", 0.3978, 0, 0], ["Zr", "3g", 0.7513, 0, 0.5], ["Al", "1a", 0, 0, 0], ["Sn", "2d", "1/3", "2/3", 0.5]], "relaxed_in": "r²SCAN", "starting_structure": "a calculated one from the Alexandria database"}, "values": {"sites": {"Zr1": {"Vzz_1e21_V_per_m2": 4.31, "asymmetry": 0.84, "isotope": "91Zr", "quadrupole_coupling_size_MHz": 18.4, "highest_NQR_line_MHz": 4.98}, "Zr2": {"Vzz_1e21_V_per_m2": -2.59, "asymmetry": 0.12, "isotope": "91Zr", "quadrupole_coupling_size_MHz": 11.0, "highest_NQR_line_MHz": 3.3}, "Al": {"Vzz_1e21_V_per_m2": -1.21, "asymmetry": 0.0, "Vzz_axis": "along c", "isotope": "27Al", "quadrupole_coupling_size_MHz": 4.28, "highest_NQR_line_MHz": 1.28}, "Sn": {"Vzz_1e21_V_per_m2": 11.6, "asymmetry": 0.0}}}, "ground_state": {"method": "r²SCAN", "program": "dft", "energy_above_hull_meV_per_atom": 30, "magnetic_order": "none"}, "notes_on_the_results": {"notes": ["By Löwdin's projections, Al's p orbital along the axis of Vzz holds 0.85 electrons, and the two across it 0.93 each on average. These counts move charge from anions to cations, so they compare only between sites with like neighbours, and to about 0.03 electron. In our tests an imbalance of under 0.2 electron followed the gradient poorly.", "At Zr1, Zr2 and Sn, a coarser mesh of k-points may change the gradient by up to a quarter, or by 0.04 × 10²¹ V/m² where it is small.", "Where the asymmetry is near 1, Vzz's sign and axis say little."]}, "run_times": {"this_property": ["r²SCAN single point with electric field gradients (9 atoms, 2,541 k-points): 16 s on 16 vCPUs (AMD EPYC).", "r²SCAN single point with electric field gradients (9 atoms, 1,024 k-points): 26 s on 4 vCPUs (AMD EPYC).", "r²SCAN single point (9 atoms, 637 k-points): 32 s on 4 vCPUs (AMD EPYC).", "Together these used 8.1 vCPU-minutes."]}}